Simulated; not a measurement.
{"formula": "CsLi2(OH)3", "space_group": "P2_1/m", "property": "spin–orbit splittings at the band edges", "method": {"name": "r²SCAN with spin–orbit coupling", "program": "dft", "known_error": "In our tests on 11 semiconductors with no atom heavier than tellurium, r²SCAN's split-off energies were typically 5% under the measured ones (in Carrier and Wei, arXiv:cond-mat/0403409), while its gaps are usually too narrow, and its spin splittings have had only one test against measurement (Sakano et al., arXiv:1205.3005)."}, "notes": ["The bands, and so the gap, were made self-consistent with spin–orbit coupling, with no atom moved.", "The crystal has an inversion, which with time reversal keeps every level twofold, so no band's spins are split.", "The remaining notes are on the crystal's structure and ground state.", "The gap in r²SCAN is typically 20 to 30% too narrow, by our tests."], "caution": "The crystal's structure or ground state is in some doubt; see the notes after the results.", "values": {"r²SCAN_gap_without_the_coupling_eV": 5.12, "r²SCAN_gap_with_the_coupling_eV": 5.11, "valence_top_at": "Γ", "conduction_bottom_at": "Γ", "valence_spin_splitting_meV": 0, "valence_spin_splitting_coefficient_α_eV_Å": 0, "conduction_spin_splitting_meV": 0, "conduction_spin_splitting_coefficient_α_eV_Å": 0}, "structure": {"cell": {"a": 6.321, "b": 5.291, "c": 6.354, "beta": 106.16}, "sites": [["Cs", "2e", 0.1563, 0.25, 0.2747], ["Li", "4f", 0.3497, 0.0035, 0.8156], ["O", "2e", 0.1182, 0.25, 0.7881], ["O", "2e", 0.5977, 0.25, 0.9295], ["O", "2e", 0.6838, 0.25, 0.4093], ["H", "2e", -0.0066, 0.25, 0.6592], ["H", "2e", 0.6219, 0.25, 0.5312], ["H", "2e", 0.7307, 0.25, 0.8842]], "relaxed_in": "r²SCAN", "starting_structure": "a calculated one from the Materials Project"}, "ground_state": {"method": "r²SCAN", "program": "dft", "energy_above_hull_meV_per_atom": 0, "magnetic_order": "none"}, "notes_on_the_results": {"notes": ["Without the coupling, neither edge is a threefold level that lies clear of the other bands, so no split-off energy is given.", "The remaining notes are on the crystal's structure and ground state.", "Learned potentials relaxed some other structures of this formula and put them higher, and DFT didn't calculate them, so one may still be lower."]}, "run_times": {"this_property": ["r²SCAN+SOC single point with band energies (18 atoms, 54 k-points, with a search for the band edges over many further k-points): 13 s on 16 vCPUs (AMD EPYC)."]}}